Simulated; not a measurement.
{"property": "adsorption energy", "adsorbate": "H2", "adsorbate_name": "hydrogen", "adsorbate_formula": "H2", "surface": "a free sheet of graphene", "series": ["Adsorption of light diatomic gases on a free sheet of graphene, changing the molecule", "Adsorption of H2 on layered materials, changing the material"], "definition": "The energy of the slab with one adsorbate, less those of the relaxed clean slab and the free adsorbate, so that a negative one means binding. It has no zero-point, thermal or spin–orbit term.", "method": "Plane-wave PAW DFT, with a dipole correction and Gaussian smearing of 0.2 eV, extrapolated to none. r²SCAN+rVV10 relaxed the slabs at a cutoff of 570 eV with a shifted 3×3 mesh. rev-vdW-DF2 and RPBE-D3 are self-consistent single points on those structures, at 510 eV. D3 is the dftd3 library's, with zero damping for RPBE. The free adsorbate is in a box, at Γ with 0.01 eV of smearing. The DFT code's cutoffs are the middle of a smooth edge, and its single points have its search for lower electronic states. The slab's runs have no spin.", "slab": "The sheet has the bulk crystal's lattice, and one atom is held so that it can't drift. Its cell has 50 C, and one adsorbate on one side, which is 0.77 per nm².", "search": "The learned potential PET-MAD with D3 and another learned potential proposed poses from 208 starts and 24 further moves. DFT took a few steps in 4 trials, and went on to relax 2. The search was for the whole molecule, and didn't look for its reactions, whose products may lie much lower. Starts were put in contact, so a barrier may lie between the gas and a structure here.", "known_errors": "Against 9 measured energies of hydrocarbons, N₂ and CO on graphite or graphene, r²SCAN+rVV10 passed our check. It missed them by 0.01 eV on average (3% of their mean), and changes between like cases by 0.02 eV (7%). The other methods' errors in the energies were 6% in rev-vdW-DF2 and 6% in RPBE-D3. In 76 adsorptions of molecules on silicon and, less often, its oxide and nitride, mostly weak ones, the mean differences from our values corrected to CCSD(T) were 8% (0.05 eV) for r²SCAN+rVV10, 10% for rev-vdW-DF2, 12% for ωB97M-V, 15% for RPBE-D3 and 17% for HSE06-D3. In 70 random cases, two searches that were at least as thorough as this one differed by over 0.05 eV in five (by up to 1.2 eV, or about 50%), and in a sixth only one of them found a minimum with the molecule whole. So a lower structure is missed in a few per cent or more. In 25 cases, 1.3 to 2 times the area moved the energy by 0.02 eV on average (1%), and 0.19 at most. In 27 cases on nine crystalline faces, a slab half as thick again moved it by 0.01 eV on average (1%) and 0.08 at most, but on rutile TiO₂(110) the thickness moved it by up to 0.3 eV (12%).", "adsorption_energy_eV": {"r²SCAN+rVV10": -0.05, "rev-vdW-DF2": -0.05, "RPBE-D3": -0.07}, "agreement": "The 3 functionals agree on the sign. They span 0.02 eV, or 40% of r²SCAN+rVV10's value.", "in_r²SCAN+rVV10": {"geometry": {"about": "A bond here is a distance within 0.4 Å of the sum of two covalent radii, or 0.3 Å with H.", "binding": "No atom of it is within bonding distance of the surface, and it has no ordinary hydrogen bond.", "pair_that_comes_nearest_to_a_bond_ang": {"adsorbate H to surface C": 2.99}, "height_of_its_lowest_H_over_the_outermost_C_ang": 2.75, "its_most_changed_bonds_free_and_adsorbed_ang": {"H–H": [[0.741, 0.743]]}, "largest_move_in_the_slab_but_for_H_ang": {"C": 0.03}, "shortest_distance_to_its_periodic_images_ang": 11.88}, "parts_of_the_energy_eV": {"straining_the_slab": 0.0, "straining_the_adsorbate": 0.0, "joining_the_two_in_those_shapes": -0.05}, "rVV10's_term_within_the_whole_eV": -0.03, "bader_charges_e": {"net_on_the_adsorbate's_atoms": 0.0}, "dipole_of_the_free_adsorbate_debye": 0.0, "work_function_clean_and_covered_eV": [4.27, 4.27], "vibrations": {"about": "Harmonic and unscaled. The slab is fixed. Modes against the surface are rough, and those under 100 cm⁻¹ aren't listed.", "free_per_cm": [4434], "adsorbed_per_cm": [4404, 166], "change_of_zero_point_energy_on_adsorption_eV": 0.02}, "structure": {"about": "In Å, from the slab's nearest atom, with z along the outward normal.", "cell_ang": [[12.274, 0.0, 0.0], [-6.137, 10.629, 0.0], [0.0, 0.0, 17.0]], "adsorbate": ["H 0.96 -0.62 2.76", "H 1.36 -0.75 3.37"], "nearest_atoms_of_the_slab": ["C 0.00 0.00 0.00", "C 0.00 -1.42 0.00", "C 1.23 0.71 0.00", "C 1.23 -2.13 0.00", "C 2.45 0.00 0.00", "C 2.45 -1.42 0.00", "C -1.23 0.71 0.00", "C -1.23 -2.13 0.00", "C 1.23 2.13 0.01", "C 1.23 -3.54 0.00"]}}, "orbital_levels_from_the_vacuum_eV": {"about": "An empty level within 1.2 eV of the vacuum is left out.", "r²SCAN+rVV10": {"free_adsorbate": {"highest_filled": -10.78}}}, "runs_below": "They are those on the slab with its adsorbate, and any that ran out of memory. The references' had like inputs, and are left out with their warnings. The first steps were stopped after six on purpose, which the DFT code can call a failure.", "run_times": ["relaxations with a learned potential, and not DFT (52 atoms): 13 s on one shared H100.", "search for poses with the learned potential PET-MAD-S 1.6.0 and D3 (52 atoms): 384 s on 16 vCPUs (AMD EPYC).", "r²SCAN+rVV10 first steps from several poses in the DFT code (52 atoms): 358 s on 8 vCPUs (Intel Xeon).", "r²SCAN+rVV10 relaxation, 3 runs (52 atoms): 52 to 242 s each on 8 vCPUs (AMD EPYC, Intel Xeon).", "r²SCAN+rVV10 forces at displaced structures, for vibrations, in the DFT code (52 atoms): 252 s on 8 vCPUs (AMD EPYC).", "r²SCAN+rVV10 single point, 2 runs (52 atoms): 25 to 236 s each on 8 vCPUs (AMD EPYC, Intel Xeon).", "rev-vdW-DF2 and RPBE single points (52 atoms): 27 s on 8 vCPUs (AMD EPYC)."]}